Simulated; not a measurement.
{"formula": "LaSi10", "space_group": "P6_3/mmc", "property": "orbital make-up of the electronic states", "method": {"name": "r²SCAN, with Löwdin's projections of the states", "program": "our DFT code", "known_error": "In our tests on 61 crystals, our DFT code and VASP agreed within 0.05 eV on a centre and 1 point on a share nine times in ten, but another choice of orbitals often changes a share by 10 to 60% of itself, and typically moves a centre by 0.1 eV, or by 0.3 for an early metal's d and 0.7 for a metal's p."}, "notes": ["Our DFT code projects the states on free atoms' orbitals, made orthogonal by Löwdin's method, and our own script averages over energy, so counts and shares are approximate.", "A shell's centre is the mean energy of the middle 80% of its filled states, over all its element's atoms, and its marks are the means around their 10% and 90% points. Its count includes its share of the bonds, so a formally empty shell has one too.", "Energies are from the Fermi level, and states are counted down to −12 eV, or −17 for La 5d and Si 3p. A shell may have gaps between its marks, so its centre is a mean and needn't be a level. Weight in a distant band can pull a mark far out, and the centre too.", "Densities of states are of both spins, and are converged to about 5%, except beside narrow peaks and in dips. Those at the Fermi level are averaged over about 0.1 eV, so beside a steep edge they take in its tail.", "The rest of the states lies in shells that aren't named, such as most elements' outer s, or in no orbital, as between the atoms. Most metals' empty p shells aren't projected on, so their neighbours' counts and shares take in part of that weight.", "The d shell of La is wide enough to take in part of the neighbours' states, so its weight in the filled states and at the Fermi level can be too high.", "The f shell of La is empty in the free atom, so its count is mixed in from other states, and its weight in the filled states and at the Fermi level depends much on the projection."], "values": {"filled_shells": {"La 5d": {"electrons_per_atom": 2.1, "centre_eV": -3.85, "lower_mark_eV": -9.5, "upper_mark_eV": -0.7}, "La 4f": {"electrons_per_atom": 0.3, "centre_eV": -1.73, "lower_mark_eV": -5.7, "upper_mark_eV": -0.2}, "Si 3p": {"electrons_per_atom": 2.7, "centre_eV": -4.35, "lower_mark_eV": -9.8, "upper_mark_eV": -1.1}}, "states_at_the_fermi_level_per_eV_per_atom": 0.32, "mean_states_per_eV_per_atom_in_ranges_from_the_fermi_level": {"−1.5 to 0 eV": 0.3, "−0.3 to 0 eV": 0.32, "0 to 0.3 eV": 0.37, "0 to 1.5 eV": 0.4}, "shares_at_the_fermi_level_percent": {"Si 3p": 67, "La 5d": 9, "La 4f": 5, "the rest": 19}, "states_at_the_fermi_level_per_eV_per_atom_of_its_element": {"La 5d": 0.32, "La 4f": 0.17, "Si 3p": 0.24}}, "structure": {"cell": {"a": 9.606, "c": 4.737}, "sites": [["La", "2c", "1/3", "2/3", 0.25], ["Si", "2b", 0, 0, 0.25], ["Si", "6h", 0.1427, 0.2854, 0.25], ["Si", "6h", 0.5234, 0.0468, 0.25], ["Si", "6h", 0.8159, 0.6318, 0.25]], "relaxed_in": "r²SCAN", "starting_structure": "a calculated one from the Open Quantum Materials Database"}, "ground_state": {"method": "r²SCAN", "program": "our DFT code", "energy_above_hull_meV_per_atom": 281, "magnetic_order": "none"}, "notes_on_the_results": {"notes": ["Within 1.5 eV of the Fermi level the density of states, per eV and atom and averaged over about 0.1 eV, is highest (0.67) at the upper end of that range. Within 1.5 eV of the Fermi level it is lowest (0.25) at −0.50 eV."]}, "run_times": {"this_property": ["Our DFT code, r²SCAN single point with density of states (22 atoms, 200 k-points, 896-point k-mesh for the density of states): 26 s on 16 vCPUs (AMD EPYC)."]}}